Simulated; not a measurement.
{"formula": "Ba2IrAgN", "space_group": "P4/mmm", "property": "optical response and colour of a metal", "method": {"name": "r²SCAN+rVV10", "program": "dft", "known_error": "In our tests on 21 metals, its reflectance near 633 nm missed the measured one by 4 percentage points in the median, but by 19 to 28 in copper, TiN and AuAl₂, and in an earlier test by 38 in VN."}, "notes": ["The spectrum is that of independent particles, without local fields or spin–orbit coupling. The free electrons' damping isn't calculated, but taken as 0.1 eV. The transitions between bands are smeared by 0.1 eV, and their lifetimes, which would smooth peaks and dips, are left out.", "A reflectance is a flat surface's at normal incidence, and the colour is that of its mirror reflection in daylight. They and ε are means over polarisations. The film is free-standing and has that mean ε, and the sunlight is AM1.5G. The sphere is far smaller than the wavelength, and a value for a range is a mean over photon energy.", "r²SCAN+rVV10 puts the filled d bands of Ag too high, so any transitions from them begin too low, in a true metal by some tenths of an eV.", "The lowest plasmon is taken as the first energy at which ε₁ rises through zero with an ε₂ under 2, or under 5 if that zero is sharp. The strongest peak of energy loss can lie far higher. Over 8 eV ε₁ often grazes zero, so the plasmon can be many eV wide, and another zero could have counted. Its energy hasn't been tested against measurement."], "values": {"unscreened_plasma_energy_of_free_electrons_eV": 4.29, "least_unscreened_plasma_energy_over_polarisations_eV": 3.3, "polarisation_of_plasmon_and_onset": "along c", "lowest_plasmon_eV": 10.67, "interband_onset_eV": 0.75, "reflectance_percent": {"450 nm": 44, "550 nm": 46, "633 nm": 47, "650 nm": 48}, "permittivity_at_633_nm": {"ε1": -2.8, "ε2": 12}, "interband_ε2": {"0.5 eV": 4.7, "0.75 eV": 0.89, "1 eV": 6.4, "1.25 eV": 11, "1.5 eV": 20, "2 eV": 11, "3 eV": 8.2, "5 eV": 4.3}, "plasmonic_quality_−ε1/ε2_at_633_nm": 0.24, "colour_CIELAB": {"L*": 73, "a*": 0, "b*": 2, "C*": 2}, "sunlight_absorbed_by_an_opaque_piece_percent": 52, "daylight_through_a_10_nm_film_percent": 41, "width_of_hyperbolic_range_eV": 0.0, "absorption_of_a_small_sphere_in_water_um2_per_um3": {"400 to 700 nm": 20, "700 to 1350 nm": 6.6}, "mean_interband_ε2_from_800_to_2500_nm": 8.0}, "structure": {"cell": {"a": 5.758, "c": 3.763}, "sites": [["Ba", "2e", 0, 0.5, 0.5], ["Ir", "1a", 0, 0, 0], ["Ag", "1c", 0.5, 0.5, 0], ["N", "1b", 0, 0, 0.5]], "relaxed_in": "r²SCAN+rVV10", "starting_structure": "a calculated one from the Open Quantum Materials Database"}, "ground_state": {"method": "r²SCAN+rVV10", "program": "dft", "energy_above_hull_meV_per_atom": 0, "magnetic_order": "none"}, "notes_on_the_results": {"notes": ["The free electrons' plasma energy is 4.29 eV (3.3 across c and 5.8 along c). The plasmon is given for light polarised along c, where the crystal conducts best. That polarisation's ε₁ first rises through zero at 1.12 eV, but with an ε₂ of 18 that is too damped to count as a plasmon. The lowest zero that is sharp, or has little loss, is the plasmon at 10.67 eV. By axis, the lowest plasmons are: 0.88 eV across c and none under 8 eV (a zero at 1.12 eV is too damped) along c.", "Up to 8 eV, the mean ε₂ of the transitions between bands has local peaks of 20 at 1.6 eV and 4.4 at 5.2 eV. For light polarised along c, the ε₂ of the transitions between bands first reaches 1 at 0.75 eV. A clear window, in which it stays under 1 just above the plasmon, is looked for only where the plasmon lies under 5 eV.", "At 633 nm, by axis, ε is 3.7 + 8.8i across c and −16 + 18i along c. Depending on the polarisation, it reflects 34% across c and 72% along c, a contrast of 38 points.", "Between 0.5 and 5 eV, a small sphere of it in water absorbs with its most prominent peak at 4.04 eV, where its cross-section for each volume is 76 μm² per μm³ and ε is −1.4 + 3.8i for the polarisation that absorbs most. The sphere's plasmon needs ε₁ near −3.5 and a small ε₂.", "From 1.54 eV to 3.25 eV, ε₁ is negative for one polarisation and positive for another, and that is the widest of several such stretches. But to count as hyperbolic it has to be larger in size than ε₂ in both, and no such range is 0.05 eV wide. Within that stretch it comes nearest at 2.12 eV, where ε is 4.5 + 8.8i across c and −13 + 13i along c."]}, "run_times": {"this_property": ["r²SCAN+rVV10 single point with independent-particle optics (5 atoms, 504 k-points, 51 empty bands, k·p interpolation between the k-points): 5.6 min on 4 vCPUs (AMD EPYC)."]}}